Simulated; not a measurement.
{"formula": "CuGa2AsSe2", "space_group": "I-4m2", "property": "point defect", "of": {"defect": "O on As's site"}, "method": {"name": "HSE06 supercell at one k-point, with the atoms held where r²SCAN left them after a search in PBEsol, and corrected for its size", "program": "VASP 6.6.1, with our DFT code for the band gap and the permittivities, our DFT code for the step to the valence-band top, and pydefect 0.10.1 for the correction", "known_error": "Twenty donors' levels were 0.13 eV from measured ones on average, but the eight deeper than 0.1 eV were 0.3 off and the worst 1.2. Any check of this hybrid's levels against measurement, here or in the notes, used r²SCAN's step from the supercell's highest filled level to the valence-band top. None was repeated with the hybrid's own step, which is used here. That step is calculated in our DFT code, and is taken to be the same in VASP."}, "notes": ["Charges from +1 to −3 were calculated, in a supercell of 54 atoms whose images lie 11.9 Å apart. There, at one mean-value k-point, away from Γ, VASP relaxed 15 defect structures with PBEsol, and then, with r²SCAN, the best at each charge that the defect held. A relaxation stops, often at its first step in the second functional, once it is predicted to gain under 4 meV more in the first or 8 meV in the second, and that gain is counted. One that runs out of steps may have up to 50 meV left. The size correction (after Kumagai and Oba) uses a static permittivity of 11.2 to 12.2 by axis, from our DFT code's perturbation theory with r²SCAN. That functional gives this crystal a direct gap of only 0.19 eV, so the permittivity is a rough one, from a coarse k-mesh that avoids the points of high symmetry.", "Only the nearest neighbours are listed, so longer bonds may be left out.", "The remaining notes are on the crystal's structure and ground state.", "r²SCAN puts Cu's and Ag's filled d levels too high, so such a compound's gap is typically 0.6 to 1.1 eV too narrow, and can close."], "values": {"host_band_gap_eV": 0.89, "stable_charges": [1, -1], "further_charges_may_be_stable": true, "transition_levels": [{"charges": "+1/-1", "above_valence_band_eV": 0.47, "below_conduction_band_eV": 0.41}]}, "structure": {"cell": {"a": 3.963, "c": 16.921}, "sites": [["Cu", "2a", 0, 0, 0], ["Ga", "4e", 0, 0, 0.3337], ["As", "2c", 0, 0.5, 0.25], ["Se", "4f", 0, 0.5, 0.5803]], "relaxed_in": "r²SCAN", "starting_structure": "a calculated one, made by putting other elements into a structure from the Materials Project or the Crystallography Open Database and relaxing it with the learned potential PET-OMat"}, "ground_state": {"method": "r²SCAN", "program": "our DFT code", "energy_above_hull_meV_per_atom": 12, "magnetic_order": "none"}, "notes_on_the_results": {"notes": ["VASP then ran HSE06 on four of the defect's structures and on the perfect cell, with the atoms held. Those are the states that were stable in r²SCAN or might become so, and the hybrid hasn't tested any other charge. The valence-band top is the perfect cell's highest level, moved by HSE06's own step from its k-point to the true top, and the gap of 0.9 eV is HSE06's by our DFT code. The step from the perfect cell's highest filled level to the valence-band top is 0.19 eV, by two HSE06 runs in our DFT code on r²SCAN's structures: the perfect supercell at its one k-point, and the crystal's own cell on a k-mesh. Having only one k-point shifts that level, usually downwards through the exact exchange, and counting the step from it cancels that error.", "As the Fermi level rises through the gap, the defect's charge goes from +1 to −1. (+1/−1) lies 0.47 eV above the valence-band top and 0.41 eV below the conduction-band bottom. It takes more than one electron at once, but there the charge 0 lies 0.10 eV higher, so near that a negative U isn't shown.", "At a charge of +1, it has 4 Ga at 2.15 to 2.21 Å, where As had 4 Ga at 2.44 Å. At a charge of −1, it has 3 Ga at 1.91 to 2.33 Å, where As had 4 Ga at 2.44 Å (of which 1 Ga is now 2.76 Å away), and lies 0.7 Å off the site, and 2 Ga atoms have moved 0.6 to 0.7 Å off their sites."]}, "run_times": {"this_property": ["Our DFT code, r²SCAN single point (6 atoms, 64 k-points): 6 s on 4 vCPUs (AMD EPYC).", "Our DFT code, HSE06 single point with band energies, 2 runs (6 atoms, 147 k-points): 45 s (bands at 1 k-point) and 72 s (bands at 3 k-points) on 16 vCPUs (AMD EPYC).", "Our DFT code, HSE06 single point (6 atoms, 147 k-points): 40 s on 16 vCPUs (AMD EPYC).", "Our DFT code, r²SCAN single point with band energies (6 atoms, 144 k-points, bands at 4 k-points): 8 s on 4 vCPUs (AMD EPYC).", "Our DFT code, r²SCAN DFPT permittivity and Born charges with their ground state (6 atoms, 64 k-points): 4.4 min on 4 vCPUs (AMD EPYC).", "Our DFT code, r²SCAN DFPT Γ-point phonons with their ground state (6 atoms, 64 k-points): 14 min on 4 vCPUs (AMD EPYC).", "pydefect, finite-size charge corrections, 18 runs: 2 to 3 s each on 4 vCPUs, summing to 37 s.", "Our DFT code, HSE06 single point of the perfect supercell for the step to the valence-band top (54 atoms, 1 k-point): 40 s on 16 vCPUs (Intel Xeon).", "Our DFT code, HSE06 single point with band edges for the step to the valence-band top (6 atoms, 147 k-points): 9 s on 16 vCPUs (Intel Xeon).", "Its runs, timed or not, include those on the perfect crystal, and the semilocal search for the defect's structures."]}}